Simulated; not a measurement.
{"property": "core-level binding energies and their shifts (XPS)", "surface": "fluorinated monoclinic HfO₂(-111), with 18.3 F per nm²", "species": "SiH3(NSi2H6) (trisilylamine), adsorbed whole. 1 of its H is bonded to 1 Hf of the surface. Within the slab 1 Hf–F bond opened.", "structure_from": "r²SCAN+rVV10 in our DFT code relaxed it, after a search with a learned potential. It's the lowest structure found in which the adsorbate stays whole, and its reactions, which may lead lower, weren't searched for. In that functional it lies at -0.68 eV from the clean slab and the free adsorbate.", "series": ["Core levels after adsorption of the monoaminosilanes on fluorinated monoclinic HfO₂(-111), with 18.3 F per nm², changing the amino group", "Core levels after adsorption of SiH3(NSi2H6) on fluorinated crystalline oxides, changing the oxide", "Core levels after adsorption of SiH3(NSi2H6) on monoclinic HfO₂(-111), changing how the surface is ended"], "slab": "The slab was cut from the bulk crystal, with 3 trilayers, of which the lowest is held. Some of the top layer's O were each exchanged for two F, at places that were sought with the learned potential PET-MAD and ranked in r²SCAN+rVV10. That layer is an oxyfluoride, with about a quarter of the F below the surface. Its back has the same ending, which is held too. Here its cell has 48 F, 36 Hf, 48 O, 3 Si, 9 H and N in all, on 1.31 nm², which makes 0.76 of the added species per nm². The clean face is metastable, as a rearranged form of a slab of 132 atoms lies about 2.0 eV lower in r²SCAN+rVV10.", "definition": "A binding energy is the energy that takes one electron out of that atom's core shell, with the other electrons relaxed and the nuclei held, as in the main line of an X-ray photoelectron spectrum (XPS). It counts from the clean face's vacuum level, with the substrate's own lines held where they are on the clean face, as spectra are aligned in practice. A measured spectrum counts from the sample's Fermi level, and so lies several eV lower, so it's the distances between the lines here, the substrate's included, that compare with one. A shift is this line less the other, so that a positive one is a higher binding energy. Its initial-state part is the change in the depth of the shell's Kohn–Sham level without a hole, and its final-state part is the rest, which is negative where the hole is better screened. Satellites, multiplets and vibrations are left out.", "method": "Plane-wave PAW DFT in VASP 6.6.1, in r²SCAN, HSE06 and PBEsol, all on that one structure, with a cutoff of 450 eV, real-space projectors, Gaussian smearing of 0.05 eV, the Γ point, and the Coulomb kernel cut off across the vacuum. The PAW files are F, Hf_sv_GW, O, Si_GW, H and N_GW. Each energy is the difference of two self-consistent total energies, with and without the hole (ΔSCF). The hole is spherical and has no spin, and the rest of the core is frozen. The runs have no spin. The electron leaves the slab. Our own classical correction turns the thin slab, with a hole in every cell, into a thick solid with one hole. It treats the hole as a charge in a layered dielectric (after Komsa and Pasquarello, Phys. Rev. Lett. 110, 095505, 2013), whose permittivity is the slab's own answer to a field in r²SCAN. With a hole the bands' fillings are held, with few or no empty bands, so VASP's warnings of too few bands and of their order are expected. The energy is minimised until a step gains under 3 meV, or for at most 16 steps (twice, if those still gain over 30), in PBEsol from the ground state's orbitals, and then in each other functional from the last one's. That aims at the state which grows out of the ground state, though where the hole pulls an empty level down, electrons can drift into it. Charges are Bader's, from critic2, and count the hole's own. They're only a rough guide to a shift, since a hole makes its atom's basin swell, and the border between two atoms of one element moves easily. So a species' gain of Bader electrons overstates what the hole draws from the slab, most of all where its atom is bonded to the surface. A bond here is a distance within about 0.4 Å of the sum of two covalent radii.", "scale": "The calculation gives only differences, so each functional is made to match one measured line of each element, which no shift depends on: Si 2p3/2 at 107.1 eV in SiH4 gas (our estimate from the 107.3 eV that Ozaki et al., 2016 give for Si 2p, which we take for the doublet's centre); N 1s at 405.52 eV in NH3 gas (as given by Jana and Herbert, 2023); Hf 4f7/2 at 14.2 eV from the Fermi level in hafnium (as given by the X-Ray Data Booklet), with HSE06 made to match r²SCAN on HfCl4 gas instead; F 1s at 694.31 eV in HF gas (as given by Beach, 1985); O 1s at 539.9 eV in H2O gas (as given by Ozaki et al., 2016). ", "known_errors": "Our lab check was on OH, water and small molecules on oxides, half of them on TiO₂. r²SCAN missed 14 measured shifts between two lines of one element in one sample by 0.30 eV on average, or 11% of their mean size (HSE06 by 0.31 eV and PBEsol by 0.29 eV), and by 1.1 at most, and had the right sign in 14 of the 14 of 0.2 eV or more. It missed 4 distances between lines of unlike elements by 0.34 eV on average, or 0.16% (HSE06 by 0.26 eV and PBEsol by 0.53 eV), and by 0.5 at most. That met our own marks. It had no case like this one, with such a species on this sort of substrate, so these values' errors may be larger. A transition metal's own line in a compound is less sure: r²SCAN missed 6 measured shifts of Ti, Cr, Fe and Co between gases by 0.45 eV on average, or 18% (HSE06 by 0.30 eV). The scale of Hf is set in a metallic crystal, and carries over to other materials less well. On such scales r²SCAN's binding energies of gases were off from measurements by -0.1 to +0.1 eV for Sn, -1.2 to -0.3 eV for Ti, -1.1 to -0.3 eV for Cr, +0.3 to +0.4 eV for Fe and +0.2 to +0.9 eV for Co (at most 0.3%), and no other element was tested. A distance between such a line and another element's has that error too, and shifts between like compounds should be surer. On the molecules by which we chose the PAW files, r²SCAN's shifts differed on average from those of all-electron PySCF, whose whole core relaxes, by 0.18 eV for Si (7%; 6 molecules; 0.11 eV in the final-state part alone), 0.04 eV for N (1%; 8 molecules; 0.02 eV in the final-state part alone), 0.04 eV for Hf (2%; 3 molecules; 0.25 eV in the final-state part alone), 0.03 eV for F (3%; 8 molecules; 0.01 eV in the final-state part alone) and 0.03 eV for O (2%; 8 molecules; 0.05 eV in the final-state part alone). In tests on a few insulators and semiconductors, a line moved by 0.03 eV on average and 0.16 at most with the holes twice as far apart, at the same coverage (21 holes, in PBEsol); by 0.03 eV on average and 0.10 at most with a thicker slab (9 holes, in PBEsol); by 0.01 eV on average and 0.08 at most with a finer k-mesh (15 holes, in PBEsol); by 0.03 eV on average and 0.13 at most with a cutoff of 600 eV and exact projectors (9 holes, in r²SCAN). Between our thin slabs of one compound, the distance of the substrate's own lines from each other varies by up to about 0.4 eV (0.7 in SrTiO₃). No shift of a surface species from a free molecule was checked against measurements, and such a one also has the error of the face's vacuum level. The lines are for this coverage, and include the field of the species in the other cells. In three PBEsol tests outside metals, a quarter of the coverage moved a line by 0.14 to 0.37 eV, or 14 to 27% of the species' change to the vacuum level. A line also depends on its structure: bonds 0.02 Å shorter moved one molecule's Hf 4f by 0.22 eV.", "substrate": {"about": "Its own lines are of a hole on one atom near the clean slab's middle, which is only 5 Å under its outermost atoms, moved by their initial-state shifts to the mean of that element's atoms there.", "binding_energy_eV": {"Hf 4f7/2": {"r²SCAN": 23.8, "HSE06": 23.9, "PBEsol": 23.3}, "O 1s": {"r²SCAN": 537.84, "HSE06": 537.95, "PBEsol": 537.83}}, "standard_deviation_of_those_atoms'_levels_in_r²SCAN_eV": {"Hf": 0.08, "O": 0.21}, "electronic_permittivity_in_the_slab's_middle_in_r²SCAN": 4.4, "change_of_the_vacuum_level_from_the_clean_face's_in_r²SCAN_eV": -0.38}, "lines": [{"line": "Si 2p3/2", "atom": "Si1", "which_is": "Si in SiH3(NSi2H6), bonded to 3 H and N", "atoms_like_it_with_itself": 2, "bond_lengths_ang": {"H": [1.48, 1.48, 1.49], "N": [1.75]}, "height_over_the_clean_face's_outermost_heavy_atom_ang": 2.4, "binding_energy_eV": {"r²SCAN": 106.72, "HSE06": 106.74, "PBEsol": 106.66}, "shifts": [{"from": "free SiH3(NSi2H6)'s Si bonded to 3 H and N", "eV": {"r²SCAN": -0.43, "HSE06": -0.41, "PBEsol": -0.45}, "initial-state_part_in_r²SCAN_eV": 0.42, "final-state_part_in_r²SCAN_eV": -0.85}], "in_r²SCAN": {"bader_charge_without_and_with_the_hole_e": [2.74, 2.06], "species'_gain_of_bader_electrons_with_the_hole": 0.07, "range_of_the_like_atoms'_initial-state_shifts_from_this_one_eV": [0.0, 0.17], "correction_for_the_hole's_images_already_included_eV": 3.0}}, {"line": "Si 2p3/2", "atom": "Si2", "which_is": "Si in SiH3(NSi2H6), bonded to 3 H and N", "atoms_like_it_with_itself": 1, "bond_lengths_ang": {"H": [1.48, 1.48, 1.52], "N": [1.7]}, "height_over_the_clean_face's_outermost_heavy_atom_ang": 1.3, "binding_energy_eV": {"r²SCAN": 107.23, "HSE06": 107.29, "PBEsol": 107.11}, "shifts": [{"from": "free SiH3(NSi2H6)'s Si bonded to 3 H and N", "eV": {"r²SCAN": 0.07, "HSE06": 0.14, "PBEsol": 0.0}, "initial-state_part_in_r²SCAN_eV": 1.24, "final-state_part_in_r²SCAN_eV": -1.17}], "in_r²SCAN": {"bader_charge_without_and_with_the_hole_e": [2.76, 2.13], "species'_gain_of_bader_electrons_with_the_hole": 0.12, "correction_for_the_hole's_images_already_included_eV": 2.86}}, {"line": "N 1s", "atom": "N3", "which_is": "N in SiH3(NSi2H6), bonded to 3 Si", "atoms_like_it_with_itself": 1, "bond_lengths_ang": {"Si": [1.7, 1.75, 1.75]}, "height_over_the_clean_face's_outermost_heavy_atom_ang": 2.1, "binding_energy_eV": {"r²SCAN": 403.71, "HSE06": 403.74, "PBEsol": 403.8}, "shifts": [{"from": "free SiH3(NSi2H6)'s N bonded to 3 Si", "eV": {"r²SCAN": -0.16, "HSE06": -0.14, "PBEsol": -0.21}, "initial-state_part_in_r²SCAN_eV": 0.83, "final-state_part_in_r²SCAN_eV": -0.99}], "in_r²SCAN": {"bader_charge_without_and_with_the_hole_e": [-2.3, -1.72], "species'_gain_of_bader_electrons_with_the_hole": 0.08, "correction_for_the_hole's_images_already_included_eV": 2.96}}, {"line": "Hf 4f7/2", "atom": "Hf4", "which_is": "surface Hf bonded to 3 O, 4 F and H", "atoms_like_it_with_itself": 1, "bond_lengths_ang": {"O": [1.96, 2.02, 2.25], "F": [2.03, 2.06, 2.12, 2.37], "H": [2.14]}, "height_over_the_clean_face's_outermost_heavy_atom_ang": -2.2, "doubt": "Its energy was slow to settle, probably as electrons drifted into a level that the hole pulls down. So every functional's value may include some or all of that transfer, and a measured line may be split, or lie higher. ", "binding_energy_eV": {"r²SCAN": 24.55, "HSE06": 24.72, "PBEsol": 24.04}, "shifts": [{"from": "the substrate's own line", "eV": {"r²SCAN": 0.75, "HSE06": 0.83, "PBEsol": 0.75}, "initial-state_part_in_r²SCAN_eV": 0.67, "final-state_part_in_r²SCAN_eV": 0.08}], "in_r²SCAN": {"bader_charge_without_and_with_the_hole_e": [2.68, 2.79], "correction_for_the_hole's_images_already_included_eV": 2.51}}, {"line": "F 1s", "atom": "F5", "which_is": "surface F bonded to Hf", "atoms_like_it_with_itself": 1, "bond_lengths_ang": {"Hf": [1.92]}, "height_over_the_clean_face's_outermost_heavy_atom_ang": -0.5, "binding_energy_eV": {"r²SCAN": 691.13, "HSE06": 691.12, "PBEsol": 691.03}, "in_r²SCAN": {"bader_charge_without_and_with_the_hole_e": [-0.68, 0.04], "correction_for_the_hole's_images_already_included_eV": 2.5}}, {"line": "Hf 4f7/2", "atom": "Hf6", "which_is": "surface Hf bonded to 4 F and 4 O", "atoms_like_it_with_itself": 1, "bond_lengths_ang": {"F": [1.9, 2.07, 2.2, 2.22], "O": [2.1, 2.14, 2.27, 2.41]}, "height_over_the_clean_face's_outermost_heavy_atom_ang": -2.2, "binding_energy_eV": {"r²SCAN": 24.8, "HSE06": 24.92, "PBEsol": 24.22}, "shifts": [{"from": "the substrate's own line", "eV": {"r²SCAN": 1.0, "HSE06": 1.02, "PBEsol": 0.93}, "initial-state_part_in_r²SCAN_eV": 0.71, "final-state_part_in_r²SCAN_eV": 0.29}], "in_r²SCAN": {"bader_charge_without_and_with_the_hole_e": [2.73, 2.92], "correction_for_the_hole's_images_already_included_eV": 2.41}}], "agreement_of_the_functionals": {"shifts_whose_sign_they_agree_on": 4, "shifts_whose_sign_they_disagree_on": 0, "other_shifts_within_0.1_eV_of_zero_in_one_or_more": 1, "their_mean_span": "0.08 eV, or 17% of the shifts' mean size"}, "clean_face's_top_atoms'_binding_energies_in_r²SCAN_eV": ["F bonded to Hf, 0.0 Å deep: 690.96", "Hf bonded to 5 F and 3 O, 1.8 Å deep: 24.59", "F bonded to 2 Hf, 0.9 Å deep: 692.22", "F bonded to 3 Hf, 1.4 Å deep: 693.89", "Hf bonded to 5 F and 4 O, 2.1 Å deep: 25.17", "Hf bonded to 3 O and 4 F, 2.2 Å deep: 24.73", "Hf bonded to 3 F and 4 O, 2.7 Å deep: 24.60"], "structure": {"about": "In Å, with z along the outward normal. The atoms with lines are numbered, and the rest of the species and the slab's nearest atoms follow.", "cell_ang": [[11.87, 0.0, 0.0], [-4.945, 11.033, 0.0], [0.0, 0.0, 25.0]], "atoms": ["Si1 0.00 0.00 0.00", "Si2 1.63 -2.33 -1.10", "N3 1.51 -0.83 -0.30", "Hf4 2.67 -2.37 -4.57", "F5 -2.11 1.16 -2.89", "Hf6 0.20 -0.05 -4.61", "H 0.00 0.40 1.43", "H -1.11 -0.93 -0.27", "H -0.11 1.22 -0.82", "Si 2.99 -0.10 0.31", "H 1.95 -2.08 -2.57", "H 2.79 -3.11 -0.62", "H 0.37 -3.10 -1.13", "H 3.33 -0.66 1.64", "H 4.09 -0.40 -0.64", "H 2.76 1.36 0.43", "F -0.18 -0.96 -2.98", "Hf -3.04 1.35 -4.55", "O 2.25 -0.47 -4.37", "O 2.61 -2.80 -6.54", "F 4.12 -2.85 -3.23", "F 1.49 -3.93 -3.94", "F 0.94 1.38 -3.32", "F 4.61 -1.89 -5.29", "O 0.57 -2.04 -5.31", "F -1.00 1.73 -5.06", "F -1.93 -0.64 -4.77", "O -0.18 -0.06 -6.85", "F 3.73 -4.46 -4.91", "O 1.45 1.74 -5.62", "F -4.24 -0.17 -3.84", "O -3.47 3.25 -4.25", "F -2.92 -1.83 -2.36", "F 3.35 1.84 -2.37", "F -2.33 5.52 -2.38", "F 4.77 0.16 -3.54", "F -1.45 -3.46 -3.52", "F -0.80 3.92 -3.52", "Hf 3.05 1.37 -4.17", "Hf 5.75 -3.74 -4.47"]}, "run_times": ["the ground state of a slab in VASP, in PBEsol and then r²SCAN and then HSE06, with its answer to a field (145 atoms): 4,963 s on 16 vCPUs (Intel Xeon).", "a core hole of a slab in VASP, in PBEsol and then r²SCAN and then HSE06, 6 runs (145 atoms): 2,087 to 3,218 s each on 16 vCPUs (AMD EPYC, Intel Xeon)."]}